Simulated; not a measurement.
{"formula": "Ac2GaAlO6", "space_group": "Fm-3m", "property": "orbital make-up of the electronic states", "method": {"name": "r²SCAN, with Löwdin's projections of the states", "program": "our DFT code", "known_error": "In our tests on 61 crystals, our DFT code and VASP agreed within 0.05 eV on a centre and 1 point on a share nine times in ten, but another choice of orbitals often changes a share by 10 to 60% of itself, and typically moves a centre by 0.1 eV, or by 0.3 for an early metal's d and 0.7 for a metal's p."}, "notes": ["Our DFT code projects the states on free atoms' orbitals, made orthogonal by Löwdin's method, and our own script averages over energy, so counts and shares are approximate.", "A shell's centre is the mean energy of the middle 80% of its filled states, over all its element's atoms, and its marks are the means around their 10% and 90% points. Its count includes its share of the bonds, so a formally empty shell has one too.", "What a shell has below the lowest energy that is counted, as in the 2s bands of N, O and F, is left out, so its count can be short.", "Energies are from the valence-band top, and states are counted down to −12 eV, or −17 for Ga 4s. A shell may have gaps between its marks, so its centre is a mean and needn't be a level. Weight in a distant band can pull a mark far out, and the centre too.", "The shares of the highest filled and the lowest empty state are means over any states that are degenerate with them. Those within 0.3 eV can differ, since a flatter band nearby can outweigh that state.", "The rest of the states lies in shells that aren't named, such as most elements' outer s, or in no orbital, as between the atoms. Most metals' empty p shells aren't projected on, so their neighbours' counts and shares take in part of that weight.", "The d shell of Ac is wide enough to take in part of the neighbours' states, so its weight in the filled states can be too high.", "The f shell of Ac is empty in the free atom, so its count is mixed in from other states, and its weight in the filled states depends much on the projection.", "The values leave out spin–orbit coupling.", "The remaining notes are on the crystal's structure and ground state.", "The gap in r²SCAN is typically 20 to 30% too narrow, by our tests."], "structure": {"cell": {"a": 7.803}, "sites": [["Ga", "4a", 0, 0, 0], ["Al", "4b", 0.5, 0.5, 0.5], ["Ac", "8c", 0.25, 0.25, 0.25], ["O", "24e", 0.2544, 0, 0]], "relaxed_in": "r²SCAN", "starting_structure": "a calculated one from the Alexandria database"}, "values": {"filled_shells": {"Ga 4s": {"electrons_per_atom": 0.4, "centre_eV": -6.04, "lower_mark_eV": -7.1, "upper_mark_eV": -3.1}, "Ga 4p": {"electrons_per_atom": 0.7, "centre_eV": -3.73, "lower_mark_eV": -5.2, "upper_mark_eV": -1.6}, "Al 3p": {"electrons_per_atom": 0.6, "centre_eV": -3.5, "lower_mark_eV": -5.6, "upper_mark_eV": -1.6}, "Ac 6d": {"electrons_per_atom": 1.0, "centre_eV": -2.34, "lower_mark_eV": -4.6, "upper_mark_eV": -0.9}, "Ac 5f": {"electrons_per_atom": 0.4, "centre_eV": -2.07, "lower_mark_eV": -5.7, "upper_mark_eV": -0.5}, "O 2p": {"electrons_per_atom": 4.9, "centre_eV": -1.87, "lower_mark_eV": -4.5, "upper_mark_eV": -0.3}}, "shares_within_0.3_eV_of_the_valence_band_top_percent": {"O 2p": 94, "Ac 5f": 2, "Ac 6d": 1, "the rest": 3}, "shares_within_0.3_eV_of_the_conduction_band_bottom_percent": {"Ac 6d": 88, "Ac 5f": 2, "O 2p": 1, "the rest": 9}, "shares_of_the_highest_filled_state_percent": {"O 2p": 95, "Ac 5f": 1, "the rest": 4}, "shares_of_the_lowest_empty_state_percent": {"Ac 6d": 91, "the rest": 9}}, "ground_state": {"method": "r²SCAN", "program": "our DFT code", "energy_above_hull_meV_per_atom": 0, "magnetic_order": "none"}, "run_times": {"this_property": ["Our DFT code, r²SCAN single point with density of states (10 atoms, 6×6×6 k-mesh, 12×12×12 k-mesh for the density of states): 24 s on 4 vCPUs (Intel Xeon)."]}}